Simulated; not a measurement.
{"conductor": "MoSi2 (C11b)", "boundary": "(433) twin boundary", "disorientation_deg": 32, "series": ["The resistance of grain boundaries in MoSi2 (C11b): twins by 180° about the boundary's normal", "The resistance of the (433) twin boundary in C11b conductors"], "method": "Landauer transmission at zero bias between two semi-infinite perfect crystals, from plane-wave PAW DFT in our DFT code, in r²SCAN, PBEsol and LAK (the meta-GGA of Lebeda, Aschebrock and Kümmel), all on one structure. The junction's potential comes from a slab of 327 atoms, with about 25 Å or more of each crystal, k-points that span 57 Å or more, Fermi–Dirac occupations at 300 K and no search for lower electronic states. Each crystal's potential comes from a bulk run of its own. The plane waves fade out smoothly around 450 eV in r²SCAN, 300 eV in PBEsol and 570 eV in LAK. The conductance per area, G, is averaged over the electrons' energies at 300 K, with the atoms at rest, and is summed over 1,039 inequivalent k-points in r²SCAN, which the program refined. With G₁ and G₂ the perfect crystals' ballistic conductances, the specific resistance is 1/G − (1/G₁ + 1/G₂)/2, a formula that takes the arriving electrons' directions to be randomised. 1 fΩ m² is 10⁻¹⁵ Ω m². In r²SCAN, PBEsol and LAK we left out the program's second self-consistent run, at 300 K and on refined k-points.", "structure_found_by": "The clean boundary is flat, ordered and at 0 K. 673 trials on interatomic potentials, ranked by the learned potential PET-MAD, proposed its forms, at the crystal's own composition. r²SCAN relaxed the best in a periodic bicrystal, whose boundaries are about 12 Å apart, and this is the lowest that ended soundly, or the simplest that ties with it. It was then set between two perfect crystals at r²SCAN's lattice, which were held at the offset of that bicrystal's grains, and r²SCAN relaxed the 18 Å between them again, in a slab with about 7 Å or more of each.", "tests": "On 15 ordered grain boundaries in 11 conductors, 25 Å of each crystal in the slab changed the resistance by at most 0.5%. Relaxing a region about 10 Å thicker around each of those boundaries changed its resistance by at most 2%. As a second code, SIESTA with TBtrans repeated 200 of our smaller ordered boundaries in PBEsol, on the same structures and by the same formula. Of those, 95 had a guest, and 183 were drawn at random. It gave no result on 2 more. Our DFT code's whole resistance differed from SIESTA's by a median 1.3%, and by at most 20%.", "lab_check": "We found no usable measurement of the resistance of a boundary or fault in such a compound. On elemental metals' clean boundaries this method missed its lab check, as in earlier studies, since real polycrystals resisted up to several times as much.", "doubts": ["Some of these results are doubtful; see the notes after them."], "results": {"r²SCAN": {"specific_resistance_fOhm_m2": 15.8, "conductance_per_fOhm_m2": 0.04145, "perfect_crystal's_ballistic_conductance_per_fOhm_m2": 0.12, "percent_of_channels_reflected": 65.5, "program's_estimate_of_the_k_sum's_error_in_the_conductance_percent": 0.7}, "PBEsol": {"specific_resistance_fOhm_m2": 15.0, "conductance_per_fOhm_m2": 0.04413, "perfect_crystal's_ballistic_conductance_per_fOhm_m2": 0.131, "percent_of_channels_reflected": 66.3, "program's_estimate_of_the_k_sum's_error_in_the_conductance_percent": 0.7}, "LAK": {"specific_resistance_fOhm_m2": 17.2, "conductance_per_fOhm_m2": 0.03792, "perfect_crystal's_ballistic_conductance_per_fOhm_m2": 0.109, "percent_of_channels_reflected": 65.1, "program's_estimate_of_the_k_sum's_error_in_the_conductance_percent": 0.8}}, "range_across_methods_as_percent_of_their_mean": 13.4, "resistivity_that_one_such_boundary_across_a_line_every_10_nm_would_add_uOhm_cm": {"r²SCAN": 158, "PBEsol": 150, "LAK": 172}, "copper_calculated_likewise": {"boundary": "Σ5 (210)[001] symmetric tilt boundary", "specific_resistance_fOhm_m2": {"r²SCAN": 0.142, "PBEsol": 0.14, "LAK": 0.146}, "this_boundary's_over_that": {"r²SCAN": 110, "PBEsol": 110, "LAK": 120}}, "the_boundary": {"about": "In r²SCAN, for the clean boundary in the periodic bicrystal. A bond joins unlike atoms within 3.28 Å. An atom is disturbed if its neighbours lie, as a root mean square, over a tenth of the shortest bond from their places in either grain.", "lattice_constants_A": [3.202, 3.202, 7.818], "energy_J_m2": 1.818, "excess_volume_A3_per_A2": 0.2, "repeat's_area_A2": 64.4, "the_boundary's_plane_is": "no mirror or glide plane", "disturbed_atoms_per_nm2": 37.2, "net_bonds_missing_per_nm2": 12.4, "shortest_distances_A": {"bicrystal": {"Mo–Mo": 2.97, "Mo–Si": 2.39, "Si–Si": 2.44}, "bulk": {"Mo–Mo": 3.2, "Mo–Si": 2.6, "Si–Si": 2.58}}}, "its_electrons": {"method": "r²SCAN", "percent_reflected_at_0.15_eV_below_the_Fermi_level_at_it_and_0.15_eV_above": [53, 66, 69], "least_and_most_Bader_charge_e": {"between_the_crystals": {"Si": [-0.15, -0.01], "Mo": [-0.06, 0.24]}, "in_the_lower_crystal": {"Mo": 0.15, "Si": -0.08}}}, "structure": {"repeat_in_the_plane_A": [[8.4484, 0.0, 0.0], [-1.7973, 7.6277, 0.0]], "lower_crystal": {"fills_the_heights_below_A": 3.166, "vectors_A": [[1.7973, -7.6277, 0.0], [8.4484, 0.0, 0.0], [-3.0108, 3.3099, 0.6219]], "atoms_A": [["Mo", 0.875, 6.285, 5.964], ["Si", -1.551, 7.057, 6.589], ["Si", -3.934, 7.815, 7.204]]}, "atoms_between_A": [["Si", 2.086, 3.213, 3.47], ["Mo", 2.672, 0.673, 3.469], ["Si", 1.462, 5.764, 3.484], ["Si", -0.925, 6.521, 4.092], ["Mo", -0.34, 3.984, 4.088], ["Si", 0.248, 1.442, 4.099], ["Si", 6.31, 2.202, 4.715], ["Mo", 5.097, 7.296, 4.714], ["Si", 5.685, 4.755, 4.728], ["Si", 3.297, 5.515, 5.339], ["Mo", 3.883, 2.971, 5.335], ["Si", 4.47, 0.436, 5.353], ["Si", 2.083, 1.194, 5.964], ["Mo", 0.875, 6.284, 5.955], ["Si", 1.458, 3.743, 5.959], ["Si", -0.917, 4.505, 6.575], ["Mo", -0.337, 1.964, 6.563], ["Si", -1.548, 7.058, 6.58], ["Mo", 5.102, 5.282, 7.187], ["Si", 5.684, 2.737, 7.206], ["Si", 6.306, 0.18, 7.216], ["Si", 3.29, 3.505, 7.811], ["Mo", 3.869, 0.947, 7.83], ["Si", 2.686, 6.045, 7.847], ["Mo", 0.889, 4.275, 8.436], ["Si", 0.302, 6.806, 8.486], ["Si", 1.467, 1.727, 8.493], ["Si", 6.895, 5.049, 9.031], ["Si", 7.496, 2.498, 9.032], ["Mo", 6.284, 7.589, 9.069], ["Mo", 5.105, 3.265, 9.598], ["Si", 5.657, 0.739, 9.679], ["Si", 4.519, 5.775, 9.805], ["Si", 2.724, 4.047, 10.318], ["Mo", 2.126, 6.547, 10.329], ["Si", 3.367, 1.589, 10.349], ["Mo", 0.774, 2.265, 10.883], ["Si", 0.203, 4.719, 10.883], ["Si", -0.404, 7.25, 10.936], ["Si", 6.825, 3.054, 11.436], ["Mo", 6.371, 5.544, 11.482], ["Si", 7.486, 0.347, 11.497], ["Mo", 2.816, 0.685, 12.571], ["Si", 2.204, 3.14, 12.585], ["Si", 1.507, 5.83, 12.626], ["Si", 3.345, 7.522, 12.877], ["Si", 4.543, 2.428, 12.944], ["Mo", 3.85, 4.933, 12.989], ["Mo", 6.985, 1.661, 13.588], ["Si", 6.335, 4.17, 13.6], ["Si", 5.794, 6.756, 13.635], ["Si", 0.954, 0.883, 14.189], ["Si", 0.308, 3.429, 14.262], ["Mo", -0.279, 5.946, 14.295], ["Si", 3.361, 0.093, 14.912], ["Si", 2.165, 5.185, 14.921], ["Mo", 2.75, 2.672, 14.953], ["Si", 4.548, 4.431, 15.448], ["Mo", 3.993, 6.975, 15.476], ["Si", 5.172, 1.878, 15.475], ["Mo", 6.956, 3.642, 16.104], ["Si", 7.572, 1.122, 16.098], ["Si", 6.376, 6.192, 16.118], ["Si", 0.319, 5.422, 16.715], ["Mo", 1.539, 0.335, 16.742], ["Si", 0.954, 2.878, 16.739], ["Si", 3.347, 2.115, 17.376], ["Mo", 2.759, 4.669, 17.385], ["Si", 2.172, 7.195, 17.375], ["Si", 4.558, 6.439, 17.963], ["Si", 5.18, 3.884, 17.978], ["Mo", 5.769, 1.343, 17.983], ["Si", 7.565, 3.128, 18.591], ["Mo", 6.98, 5.662, 18.605], ["Si", 8.194, 0.573, 18.603], ["Si", 0.333, 7.442, 19.214], ["Mo", 1.544, 2.354, 19.226], ["Si", 0.96, 4.894, 19.224], ["Si", 3.348, 4.133, 19.846], ["Mo", 2.761, 6.674, 19.853], ["Si", 3.972, 1.58, 19.852], ["Si", 6.359, 0.821, 20.46], ["Mo", 5.773, 3.36, 20.47], ["Si", 5.186, 5.899, 20.468], ["Si", -0.875, 5.139, 21.081], ["Mo", 0.335, 0.051, 21.091], ["Si", -0.251, 2.59, 21.093]], "upper_crystal": {"fills_the_heights_above_A": 21.398, "vectors_A": [[-1.7973, 7.6277, 0.0], [-8.4484, 0.0, 0.0], [3.0108, -3.3099, 0.6219]], "atoms_A": [["Mo", 5.776, 1.342, 17.978], ["Si", 8.202, 0.571, 18.603], ["Si", 10.585, -0.188, 19.218]]}}, "notes_on_the_results": {"doubts": ["In r²SCAN, PBEsol and LAK: a crystal has few channels. "]}, "run_times": ["r²SCAN relaxation between two leads, in our DFT code (153 atoms): 16 s on one H200.", "r²SCAN transmission in our DFT code (327 atoms): 571 s on one H100.", "PBEsol transmission in our DFT code (327 atoms): 572 s on one H100.", "LAK transmission in our DFT code (327 atoms): 746 s on one H100."]}